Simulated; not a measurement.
{"formula": "SrRuO3", "space_group": "Pnma", "property": "dilute substitutional solute", "of": {"solute": "Te"}, "method": {"name": "r²SCAN supercell, relaxed in a fixed cell and corrected for its strain", "program": "dft", "known_error": "In pure non-magnetic metals, plain r²SCAN missed 22 measured heats of solution by 0.13 eV on average and up to 0.5, 32 changes of volume by 0.6 Å³ and up to 3.8, with transition metals' the worst, and 18 bindings with a vacancy by 0.07 eV and up to 0.2, and all three heats at saturation were 0.3 to 0.7 eV too high; no compound was checked; no magnet was checked in this functional."}, "notes": ["One atom of Te took the place of one of Ru or Sr or O in a ferromagnetic supercell of 80 atoms that repeats every 11.1 Å, and the atoms were relaxed in the fixed cell. Each of four unlike sites was calculated.", "No site between the atoms was calculated. Each relaxation kept its starting symmetry, so a lower form with less would have been missed. Zero-point motion and the entropy of vibrations are left out.", "An element's sites are numbered in the order in which the structure lists them.", "The remaining notes are on the crystal's structure and ground state.", "Without a U, r²SCAN can turn an insulating oxide or halide with moments into a metal.", "r²SCAN can give a metal moments that are too large, or that the real one lacks, and can choose the wrong order."], "caution": "The crystal's structure or ground state is in some doubt; see the notes after the results.", "values": {"replaces": "Ru", "heat_of_solution_from_its_element_eV": -0.1, "chemical_potential_of_the_replaced_atom_for_that_heat_from_its_element_eV": -1.27, "heat_of_solution_at_saturation_eV": 1.44, "change_of_volume_Å3_per_solute_atom": 5.9}, "structure": {"cell": {"a": 5.544, "b": 7.846, "c": 5.579}, "sites": [["Sr", "4c", 0.0231, 0.25, 0.4966], ["Ru", "4a", 0, 0, 0], ["O", "4c", 0.4957, 0.25, 0.5564], ["O", "8d", 0.2208, 0.5294, 0.721]], "relaxed_in": "r²SCAN", "starting_structure": "a calculated one from the Materials Project"}, "ground_state": {"method": "r²SCAN", "program": "dft", "energy_above_hull_meV_per_atom": 0, "magnetic_order": "ferromagnetic"}, "notes_on_the_results": {"notes": ["Its heat of solution on Ru is −0.10 eV, counted from trigonal Te (space group P3_121), so dissolving it gives off heat. That is for the growth of the host that favours the solute most, with a chemical potential, counted from the element at 0 K, of −1.27 eV for Ru, in equilibrium with solid Sr₅Ru₄O₁₅ (structure by analogy). It would be 1.51 eV on Sr, 5.65 eV on O1 and 5.70 eV on O2, in the growth that favours each. So those differences aren't site preferences. In a growth in which the host is poorest in Ru, the Te prefers the site of Ru to that of Sr by 1.61 eV. In a growth in which the host is poorest in Sr, the Te prefers the site of Ru to that of Sr by 1.61 eV. In a growth in which the host is poorest in O, the Te prefers the site of Ru to that of Sr by 1.56 eV. At saturation the heat on Ru is 1.44 eV, with chemical potentials, counted from the elements at 0 K, of −0.49 eV for Te and −0.21 eV for Ru, in equilibrium with solid RuO₂ from the Materials Project, solid RuTe₂ from the Materials Project and solid Sr₃TeO₆ from the Materials Project. The higher that is, the less dissolves.", "Relaxing moves the nearest atoms: 6 O by 0.06 Å inwards on average. By the cell's stress and the host's bulk modulus, each atom of Te would swell the crystal by 5.9 Å³, or 49% of a mean atom's volume. For the fixed cell's strain, 0.01 eV has been taken off its energy there. The Te has next to no moment. It changes the crystal's net moment by −4.00 μB.", "The remaining notes are on the crystal's structure and ground state.", "The ground state leaves out spin–orbit coupling, which is strong on Ru, and can change or remove the moments, and with them the order and any gap."]}, "run_times": {"this_property": ["Choice of a supercell: 3 s on 16 vCPUs (AMD EPYC).", "r²SCAN single point (20 atoms, 576 k-points, spin-polarised): 87 s on 4 vCPUs (Intel Xeon 6975P-C).", "r²SCAN single point, 5 runs (spin-polarised): from 32 s (20 atoms, 576 k-points) to 9.5 min (80 atoms, 144 k-points) on 16 vCPUs (AMD EPYC), summing to 27 min.", "r²SCAN single point (80 atoms, 144 k-points, spin-polarised): 8.0 min on 32 vCPUs (AMD EPYC).", "r²SCAN relaxation in a fixed cell, 8 runs (80 atoms, 16 k-points, spin-polarised): from 79 s (4 steps) to 4.0 min (9 steps) on 16 vCPUs (AMD EPYC), summing to 19 min.", "Together these used 16 vCPU-hours.", "Its runs, timed or not, include those on the perfect crystal, but not any shared ones behind its elements' energies and its competing phases."]}}